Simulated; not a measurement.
{"formula": "SrCa2SbO6", "space_group": "P1", "property": "magnetic ordering temperature, exchange couplings and magnons", "method": {"name": "r²SCAN linear response, with a classical Monte Carlo", "program": "The DFT code and UppASD 6.0.2", "known_error": "Our tests had too few crystals with such spins to give its error."}, "notes": ["These values belong to the calculated collinear order, which may well not be the real one, and another order would have others.", "The spins are turned slightly, with all the electrons free to relax, and the energy is mapped on E = −Σ J e·e over pairs of unit vectors, so a positive J favours parallel spins.", "The response is on a k-mesh of 108 points, with 212 empty bands and a smearing of 0.05 eV.", "The Curie–Weiss temperature is much rougher than an ordering temperature, and can have the wrong sign where couplings compete.", "An element's sites are numbered as they come in the structure.", "The values leave out spin–orbit coupling.", "The remaining notes are on the crystal's structure and ground state.", "Where the moments lie on non-metals, the gap in r²SCAN can be far narrower than a hybrid functional's.", "r²SCAN can choose the wrong magnetic order, or give one to a crystal that really has none."], "caution": "Some of these results are doubtful; see the notes after them.", "values": {"neel_temperature_K": null}, "structure": {"cell": {"a": 5.691, "b": 5.758, "c": 6.072, "alpha": 92.05, "beta": 117.05, "gamma": 118.68}, "sites": [["Sr", "1a", 0, 0, 0], ["Ca", "1a", 0.5375, 0.2644, 0.8211], ["Ca", "1a", 0.5703, 0.793, 0.3636], ["Sb", "1a", 0.9688, 0.4803, 0.4763], ["O", "1a", 0.0543, 0.4237, 0.188], ["O", "1a", 0.0672, 0.232, 0.6569], ["O", "1a", 0.4105, 0.817, 0.6685], ["O", "1a", 0.5394, 0.1386, 0.2163], ["O", "1a", 0.8099, 0.5893, 0.6576], ["O", "1a", 0.8271, 0.6651, 0.2081]], "relaxed_in": "r²SCAN", "starting_structure": "a calculated one from the Alexandria database"}, "ground_state": {"method": "r²SCAN", "program": "dft", "energy_above_hull_meV_per_atom": 125, "magnetic_order": "antiferromagnetic", "kind_of_order_is_decided_in_this_method": false}, "notes_on_the_results": {"notes": ["None of the figures below is given as a value, since its spins lie on molecules or small clusters, whose atoms turn together, and the model takes each atom for a spin of its own.", "No d or f shell in it has a moment of over 0.25 μB, so the model takes the atoms with the largest moments for its spins. Such moments needn't act as rigid spins, so its temperatures may be far off.", "In this calculation it is an insulator. Its spins are O6 0.47 and O1 0.53 μB, with what they induce around them.", "The chief couplings in meV, each with the first atom's number of such neighbours and how their spins lie: O6–O1 +199.2 (1 at 2.34 Å, parallel), +0.13 (1 at 3.86 Å, parallel), −0.02 (1 at 3.94 Å, opposed); O6–O6 +0.07 (2 at 6.08 Å, parallel), +0.01 (2 at 6.08 Å, opposed).", "All of one atom's couplings add up to: O6 +199, O1 +199 meV. In such a sum each counts as positive where it favours this order. The model fades them out between 7 and 14 Å, and each sum is of the faded ones, though the chief couplings are given whole. In the model, parallel spins lie 0.18 meV per spin below this order, with the structure held.", "This order isn't quite stable in the model, but cooling it in UppASD finds nothing that is lower by a thousandth of its energy.", "In a classical Monte Carlo (UppASD) it is disordered even at a twenty-fifth of the 772 K of mean field, so no ordering temperature or magnons are given. Its couplings of over a twentieth of the strongest join the spins only into small groups. The Curie–Weiss temperature is +765 K for these classical spins.", "With the same couplings, quantum spins that all had one S would have mean-field and Curie–Weiss temperatures (S + 1)/S times as large as these classical ones. But the model's moments differ in size, and if the real spins do too, no such factor holds.", "The remaining notes are on the crystal's structure and ground state.", "The crystal's relaxation began in space group R3 with 10 atoms in the primitive cell, and didn't keep that symmetry.", "Against the structure on which the magnetic orders were first compared, the lowest one's relaxation strains the crystal by up to 2.4% and shifts atoms by up to 0.19 Å."]}, "run_times": {"this_property": ["r²SCAN single point (20 atoms, 60 k-points, spin-polarised, light settings): 19 s on 16 vCPUs (Intel Xeon).", "r²SCAN single point with exchange couplings (20 atoms, 108 k-points, spin-polarised): 8.0 min on 16 vCPUs (AMD EPYC).", "UppASD, classical Heisenberg Monte Carlo temperature scan with the model's ground state and spin waves (4 spins and 314 couplings per cell, supercells of some thousands of spins): 8 s on 16 vCPUs (AMD EPYC).", "Together these used 2.2 vCPU-hours."]}}